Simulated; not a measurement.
{"series": "O K edges: perfect cells of amorphous In–Ga–Zn oxides with Ga:Zn = 2:1", "what_changes": "In's share of the cations, and the rate of cooling where the members' names differ in it", "about": "These values are gathered from the members' own records, and the series may have further members that aren't given here. A pair of members is compared in the methods that have both. The methods disagree on it if two put it in opposite orders, each by more than any stated margin, and it's otherwise too close to tell if one is within that margin. Signs are counted likewise. A percentage is null where the mean size is within the margin. Agreement between methods doesn't show that they're right.", "quantities": [{"quantity": "the mean over a film of the edge of an O drawn at random, in eV", "methods_and_checks": ["Plane-wave PAW DFT in VASP 6.6.1, with the potentials In_d, Ga_d_GW, Zn, O and H, at 450 eV, in a periodic amorphous cell of about 72 metal atoms, made self-consistent at the one k-point (¼, ¼, ¼). Each run begins with a rough one in PBEsol, which in a charged cell gives a BRMIX warning, as it starts from neutral atoms. Every run is a single point at a structure that r²SCAN relaxed in our DFT code, in a cell that a learned potential had quenched. The O K edge is the absorption of X-rays by one O's 1s electron, in the dipole approximation, as the mean of three polarisations. The cell is made self-consistent, without spin, with a whole 1s electron or half of one taken from that O and from the cell, in the meta-GGA r²SCAN or LAK. With that density held, the empty levels are found at four special k-points. A line's energy is its level, plus the cost in total energy of the whole hole in the same functional, plus one constant for each method, which puts crystalline ZnO's highest peak at 537.6 eV, the median of seven published spectra, which span 1.1 eV. Lines are Gaussians, 1 eV wide at half height, and there are no vibrations or excitations of a second electron. Everything is for 528 to 548 eV. The edge is where the cross-section first reaches 0.25 Mb, the mean energy is weighted by it, and a peak is a maximum that stands out by 3% of the highest. An initial-state shift is the depth of r²SCAN's 1s level with no hole, less the mean in the perfect cell. The O were drawn at random. In, Ga and Zn count as bonded to O within 2.65, 2.35 and 2.5 Å, and to H within 2.45, 2.2 and 2.25, and H to O within 1.3. At three sites in r²SCAN with a whole hole, a 3×3×3 mesh in place of the four k-points changed the cross-section by 1% on average, and moved the edge and peaks by at most 0.1 eV, though a faint peak can come or go. No larger cell was tried, and no second code has repeated a spectrum. Six measured peaks of crystalline β-Ga₂O₃, In₂O₃ and Mg(OH)₂ were compared with our nearest ones. On the scale that we had fixed beforehand, from the highest peaks of ZnO and MgO, r²SCAN's with a whole hole were 1.0 eV off on average, or 30% of the peaks' spacing, which misses our bar of 15%. That matched different peaks of MgO, so after seeing the spectra we set the scale here on ZnO alone. On it the miss is 0.5 eV (15%) with a whole hole in either functional, which is no fresh test. Half a hole does as well on the oxides, but gives no separate first peak in the hydroxide. The heights weren't checked, and we found no measured spectrum of a film like these or of a defect. The methods share their atoms, so they can agree on a difference that is only the sample's scatter."], "members": [{"member": "In:Ga:Zn = 0:2:1, cooled at 10 K/ps", "note": "Over 64 values, with a standard error of about 0.05.", "r²SCAN, whole hole": 532.7, "r²SCAN, half a hole": 532.76, "LAK, whole hole": 532.62}, {"member": "In:Ga:Zn = 1:2:1, cooled at 10 K/ps", "note": "Over 64 values, with a standard error of about 0.06.", "r²SCAN, whole hole": 532.27, "r²SCAN, half a hole": 532.26, "LAK, whole hole": 532.21}, {"member": "In:Ga:Zn = 2:2:1, cooled at 10 K/ps", "note": "Over 64 values, with a standard error of about 0.06.", "r²SCAN, whole hole": 531.99, "r²SCAN, half a hole": 531.93, "LAK, whole hole": 531.94}, {"member": "In:Ga:Zn = 3:2:1, cooled at 10 K/ps", "note": "Over 64 values, with a standard error of about 0.06.", "r²SCAN, whole hole": 531.95, "r²SCAN, half a hole": 531.88, "LAK, whole hole": 531.91}], "agreement": {"margin": 0.09, "all methods": {"on_each_member's_sign": {"agree": 4, "disagree": 0}, "on_each_pair's_order": {"agree": 5, "disagree": 0, "too_close_to_tell": 1}}, "r²SCAN, half a hole against r²SCAN, whole hole": {"on_each_member's_sign": {"agree": 4, "disagree": 0}, "on_each_pair's_order": {"agree": 5, "disagree": 0, "too_close_to_tell": 1}, "mean_difference": -0.02, "mean_absolute_difference_as_percent_of_the_mean_size": 0.0, "mean_absolute_difference_in_changes_between_members_as_percent_of_their_mean_size": 17.4}, "LAK, whole hole against r²SCAN, whole hole": {"on_each_member's_sign": {"agree": 4, "disagree": 0}, "on_each_pair's_order": {"agree": 5, "disagree": 0, "too_close_to_tell": 1}, "mean_difference": -0.0575, "mean_absolute_difference_as_percent_of_the_mean_size": 0.0, "mean_absolute_difference_in_changes_between_members_as_percent_of_their_mean_size": 5.1}}}, {"quantity": "the mean over a film of the mean energy of an O drawn at random, in eV", "methods_and_checks": ["Plane-wave PAW DFT in VASP 6.6.1, with the potentials In_d, Ga_d_GW, Zn, O and H, at 450 eV, in a periodic amorphous cell of about 72 metal atoms, made self-consistent at the one k-point (¼, ¼, ¼). Each run begins with a rough one in PBEsol, which in a charged cell gives a BRMIX warning, as it starts from neutral atoms. Every run is a single point at a structure that r²SCAN relaxed in our DFT code, in a cell that a learned potential had quenched. The O K edge is the absorption of X-rays by one O's 1s electron, in the dipole approximation, as the mean of three polarisations. The cell is made self-consistent, without spin, with a whole 1s electron or half of one taken from that O and from the cell, in the meta-GGA r²SCAN or LAK. With that density held, the empty levels are found at four special k-points. A line's energy is its level, plus the cost in total energy of the whole hole in the same functional, plus one constant for each method, which puts crystalline ZnO's highest peak at 537.6 eV, the median of seven published spectra, which span 1.1 eV. Lines are Gaussians, 1 eV wide at half height, and there are no vibrations or excitations of a second electron. Everything is for 528 to 548 eV. The edge is where the cross-section first reaches 0.25 Mb, the mean energy is weighted by it, and a peak is a maximum that stands out by 3% of the highest. An initial-state shift is the depth of r²SCAN's 1s level with no hole, less the mean in the perfect cell. The O were drawn at random. In, Ga and Zn count as bonded to O within 2.65, 2.35 and 2.5 Å, and to H within 2.45, 2.2 and 2.25, and H to O within 1.3. At three sites in r²SCAN with a whole hole, a 3×3×3 mesh in place of the four k-points changed the cross-section by 1% on average, and moved the edge and peaks by at most 0.1 eV, though a faint peak can come or go. No larger cell was tried, and no second code has repeated a spectrum. Six measured peaks of crystalline β-Ga₂O₃, In₂O₃ and Mg(OH)₂ were compared with our nearest ones. On the scale that we had fixed beforehand, from the highest peaks of ZnO and MgO, r²SCAN's with a whole hole were 1.0 eV off on average, or 30% of the peaks' spacing, which misses our bar of 15%. That matched different peaks of MgO, so after seeing the spectra we set the scale here on ZnO alone. On it the miss is 0.5 eV (15%) with a whole hole in either functional, which is no fresh test. Half a hole does as well on the oxides, but gives no separate first peak in the hydroxide. The heights weren't checked, and we found no measured spectrum of a film like these or of a defect. The methods share their atoms, so they can agree on a difference that is only the sample's scatter."], "members": [{"member": "In:Ga:Zn = 0:2:1, cooled at 10 K/ps", "note": "Over 64 values, with a standard error of about 0.03.", "r²SCAN, whole hole": 538.77, "r²SCAN, half a hole": 539.22, "LAK, whole hole": 538.72}, {"member": "In:Ga:Zn = 1:2:1, cooled at 10 K/ps", "note": "Over 64 values, with a standard error of about 0.04.", "r²SCAN, whole hole": 538.61, "r²SCAN, half a hole": 538.96, "LAK, whole hole": 538.58}, {"member": "In:Ga:Zn = 2:2:1, cooled at 10 K/ps", "note": "Over 64 values, with a standard error of about 0.03.", "r²SCAN, whole hole": 538.48, "r²SCAN, half a hole": 538.76, "LAK, whole hole": 538.45}, {"member": "In:Ga:Zn = 3:2:1, cooled at 10 K/ps", "note": "Over 64 values, with a standard error of about 0.03.", "r²SCAN, whole hole": 538.5, "r²SCAN, half a hole": 538.76, "LAK, whole hole": 538.48}], "agreement": {"margin": 0.05, "all methods": {"on_each_member's_sign": {"agree": 4, "disagree": 0}, "on_each_pair's_order": {"agree": 5, "disagree": 0, "too_close_to_tell": 1}}, "r²SCAN, half a hole against r²SCAN, whole hole": {"on_each_member's_sign": {"agree": 4, "disagree": 0}, "on_each_pair's_order": {"agree": 5, "disagree": 0, "too_close_to_tell": 1}, "mean_difference": 0.335, "mean_absolute_difference_as_percent_of_the_mean_size": 0.1, "mean_absolute_difference_in_changes_between_members_as_percent_of_their_mean_size": 65.3}, "LAK, whole hole against r²SCAN, whole hole": {"on_each_member's_sign": {"agree": 4, "disagree": 0}, "on_each_pair's_order": {"agree": 5, "disagree": 0, "too_close_to_tell": 1}, "mean_difference": -0.0325, "mean_absolute_difference_as_percent_of_the_mean_size": 0.0, "mean_absolute_difference_in_changes_between_members_as_percent_of_their_mean_size": 9.2}}}]}